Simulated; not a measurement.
{"material": "Al₀.₄₃₇₅Ga₀.₅₆₂₅N/Al₀.₁₈₇₅Ga₀.₈₁₂₅N on GaN(0001)", "family": "junctions of wurtzite nitrides and oxides", "design": {"substrate": "GaN", "face": "0001", "first": "Al0.4375Ga0.5625N", "second": "Al0.1875Ga0.8125N"}, "junction": "Al₀.₄₃₇₅Ga₀.₅₆₂₅N/Al₀.₁₈₇₅Ga₀.₈₁₂₅N on GaN(0001)", "substrate": "GaN", "face": "0001", "method": "VASP. Each layer is strained to the substrate's lattice and relaxed in r²SCAN+rVV10. Its band edges are HSE06's, plus the shift that spin–orbit coupling gives the valence edge in r²SCAN. A superlattice of the two, relaxed in r²SCAN, lines them up. An alloy's conduction edge is the centre of its lowest unfolded valley.", "check_against_measurements": {"summary": "Against ten measured wurtzite junctions, all with GaN or ZnO as one side, changes in the barrier for holes were worse than predicting none. That comes from ScAlN on GaN, which missed a second-hand value (Jin et al., 2020, as quoted by Lonergan et al., 2026) by 0.79 eV. Our DFT code gives the same barrier within 0.01, and the cause is unchecked. Scandium was left out of these rules after that was seen. The other nine missed by 0.07 on average, where their measured barriers average only 0.11 and none is over 0.25, so they miss the bar too. Of four barriers for electrons, two came out at about half the measured value, and one at over twice it. Larger barriers are unchecked, and the gaps weren't scored.", "properties": {"barrier for electrons": {"bar": "missed, with only four measured junctions against the six needed, which were 0.18 eV off on barriers that average 0.33", "least_change_taken_as_resolved": "0.35 eV"}, "barrier for holes": {"bar": "missed, with an error in a change of 0.25 eV, or 0.09 without one junction with scandium, where predicting no change has 0.17 and the bar is half of that", "least_change_taken_as_resolved": "0.35 eV"}}, "failed": {"barrier for holes, counting one junction with scandium, which was then left out of the family": "an error in a change of 0.25 eV, against a bar of 0.09 and 0.17 for predicting no change"}}, "limits": "The atoms are at rest and the interfaces abrupt. Each layer is taken as coherent and uniform, whether or not it could be grown so. This method's gaps are mostly too small, by up to about 0.3 eV in cubic III–V compounds, 0.5 in cubic II–VI ones and 0.9 in ZnO, so it can close a narrow gap that is really open. On this polar face the layers' polarisation gives them fields. The barriers are the steps at the interfaces, without those. An alloy's small cell can split its top valence bands without any strain, which lifts its valence edge. The small cell also mixes the valleys, so the conduction edge can lie 0.3 eV above the cell's lowest level, and is then uncertain by about 0.1. The line-up is the mean over two cuts of the alloy's cell, of which the first is shown.", "definition": "A barrier is the step in energy that a carrier meets in passing from the first layer into the second, as the mean of the superlattice's two interfaces. For electrons it is the second layer's conduction edge less the first's, and for holes the first layer's valence edge less the second's.", "barriers_eV": {"HSE06": {"electrons": -0.289, "holes": -0.138}, "HSE06 with spin–orbit coupling": {"electrons": -0.289, "holes": -0.142}}, "alignment_as_calculated": "of type I, with both carriers in the second layer, though its smaller barrier is near enough to zero for the method's error to change the type", "fields_along_0001_in_the_superlattices_layers_MV_per_cm": [1.0, -1.4], "first_layer": {"material": "Al0.4375Ga0.5625N", "cell": "one special quasirandom structure of 32 atoms", "unstrained_a_by_Vegards_law_A": 3.147, "mean_strain_in_plane_percent": 1.11, "strain_along_growth_axis_percent": -0.41, "mean_tensile_stress_in_plane_GPa": 5.3, "mean_bond_lengths_A": {"Al–N": 1.905, "Ga–N": 1.956}, "band_gap_eV": {"HSE06": 4.002, "HSE06 with spin–orbit coupling": 4.003}, "HSE06_valleys_above_conduction_edge_eV": {"Γ": [0.0], "U": [1.68, 1.68, 1.68], "M": [2.38, 2.34, 2.36], "K": [2.34]}, "r2SCAN_splitting_of_top_two_valence_bands_by_strain_and_the_cells_low_symmetry_eV": 0.102, "structure_before_relaxing": {"cell_A": [[6.364, 0.0, 0.0], [-3.182, 5.511, 0.0], [0.0, 0.0, 10.111]], "symbols": ["Al", "N", "Al", "N", "Ga", "N", "Ga", "N", "Al", "N", "Al", "N", "Ga", "N", "Ga", "N", "Ga", "N", "Ga", "N", "Al", "N", "Ga", "N", "Ga", "N", "Al", "N", "Ga", "N", "Al", "N"], "positions_A": [[0.0, 1.837, 1.264], [0.0, 1.837, 3.16], [1.591, 0.919, 3.792], [1.591, 0.919, 0.632], [0.0, 1.837, 6.319], [0.0, 1.837, 8.215], [1.591, 0.919, 8.847], [1.591, 0.919, 5.687], [-1.591, 4.593, 1.264], [-1.591, 4.593, 3.16], [0.0, 3.674, 3.792], [0.0, 3.674, 0.632], [-1.591, 4.593, 6.319], [-1.591, 4.593, 8.215], [0.0, 3.674, 8.847], [0.0, 3.674, 5.687], [3.182, 1.837, 1.264], [3.182, 1.837, 3.16], [4.773, 0.919, 3.792], [4.773, 0.919, 0.632], [3.182, 1.837, 6.319], [3.182, 1.837, 8.215], [4.773, 0.919, 8.847], [4.773, 0.919, 5.687], [1.591, 4.593, 1.264], [1.591, 4.593, 3.16], [3.182, 3.674, 3.792], [3.182, 3.674, 0.632], [1.591, 4.593, 6.319], [1.591, 4.593, 8.215], [3.182, 3.674, 8.847], [3.182, 3.674, 5.687]]}, "structure_after_relaxing": {"cell_A": [[6.364, 0.0, 0.0], [-3.182, 5.511, 0.0], [0.0, 0.0, 10.137]], "symbols": ["Al", "N", "Al", "N", "Ga", "N", "Ga", "N", "Al", "N", "Al", "N", "Ga", "N", "Ga", "N", "Ga", "N", "Ga", "N", "Al", "N", "Ga", "N", "Ga", "N", "Al", "N", "Ga", "N", "Al", "N"], "positions_A": [[0.004, 1.837, 1.272], [0.036, 1.854, 3.171], [1.59, 0.916, 3.771], [1.558, 0.897, 0.693], [0.008, 1.84, 6.3], [0.004, 1.841, 8.246], [1.594, 0.918, 8.867], [1.627, 0.935, 5.672], [-1.596, 4.592, 1.271], [-1.597, 4.593, 3.182], [-0.005, 3.673, 3.758], [-0.037, 3.655, 0.704], [-1.592, 4.592, 6.301], [-1.624, 4.574, 8.258], [-0.006, 3.675, 8.879], [-0.002, 3.676, 5.651], [3.18, 1.845, 1.264], [3.147, 1.861, 3.213], [4.774, 0.922, 3.787], [4.807, 0.941, 0.676], [3.174, 1.842, 6.308], [3.175, 1.878, 8.216], [4.767, 0.924, 8.853], [4.738, 0.937, 5.739], [1.601, 4.588, 1.263], [1.597, 4.553, 3.218], [3.188, 3.675, 3.786], [3.222, 3.694, 0.616], [1.592, 4.583, 6.311], [1.621, 4.569, 8.273], [3.185, 3.67, 8.855], [3.184, 3.634, 5.678]]}}, "second_layer": {"material": "Al0.1875Ga0.8125N", "cell": "one special quasirandom structure of 32 atoms", "unstrained_a_by_Vegards_law_A": 3.167, "mean_strain_in_plane_percent": 0.47, "strain_along_growth_axis_percent": -0.15, "mean_tensile_stress_in_plane_GPa": 2.3, "mean_bond_lengths_A": {"Al–N": 1.901, "Ga–N": 1.951}, "band_gap_eV": {"HSE06": 3.575, "HSE06 with spin–orbit coupling": 3.572}, "HSE06_valleys_above_conduction_edge_eV": {"Γ": [0.0], "U": [1.95, 1.97, 1.95], "K": [2.77], "M": [2.78, 2.81, 2.78]}, "r2SCAN_splitting_of_top_two_valence_bands_by_strain_and_the_cells_low_symmetry_eV": 0.005, "structure_before_relaxing": {"cell_A": [[6.364, 0.0, 0.0], [-3.182, 5.511, 0.0], [0.0, 0.0, 10.255]], "symbols": ["Al", "N", "Ga", "N", "Ga", "N", "Ga", "N", "Ga", "N", "Ga", "N", "Ga", "N", "Ga", "N", "Al", "N", "Ga", "N", "Ga", "N", "Ga", "N", "Ga", "N", "Al", "N", "Ga", "N", "Ga", "N"], "positions_A": [[0.0, 1.837, 1.282], [0.0, 1.837, 3.205], [1.591, 0.919, 3.846], [1.591, 0.919, 0.641], [0.0, 1.837, 6.409], [0.0, 1.837, 8.332], [1.591, 0.919, 8.973], [1.591, 0.919, 5.768], [-1.591, 4.593, 1.282], [-1.591, 4.593, 3.205], [0.0, 3.674, 3.846], [0.0, 3.674, 0.641], [-1.591, 4.593, 6.409], [-1.591, 4.593, 8.332], [0.0, 3.674, 8.973], [0.0, 3.674, 5.768], [3.182, 1.837, 1.282], [3.182, 1.837, 3.205], [4.773, 0.919, 3.846], [4.773, 0.919, 0.641], [3.182, 1.837, 6.409], [3.182, 1.837, 8.332], [4.773, 0.919, 8.973], [4.773, 0.919, 5.768], [1.591, 4.593, 1.282], [1.591, 4.593, 3.205], [3.182, 3.674, 3.846], [3.182, 3.674, 0.641], [1.591, 4.593, 6.409], [1.591, 4.593, 8.332], [3.182, 3.674, 8.973], [3.182, 3.674, 5.768]]}, "structure_after_relaxing": {"cell_A": [[6.364, 0.0, 0.0], [-3.182, 5.511, 0.0], [0.0, 0.0, 10.269]], "symbols": ["Al", "N", "Ga", "N", "Ga", "N", "Ga", "N", "Ga", "N", "Ga", "N", "Ga", "N", "Ga", "N", "Al", "N", "Ga", "N", "Ga", "N", "Ga", "N", "Ga", "N", "Al", "N", "Ga", "N", "Ga", "N"], "positions_A": [[-0.0, 1.835, 1.272], [-0.0, 1.837, 3.161], [1.592, 0.925, 3.822], [1.594, 0.958, 0.695], [0.0, 1.835, 6.41], [-0.0, 1.834, 8.36], [1.593, 0.921, 8.998], [1.591, 0.921, 5.773], [-1.593, 4.591, 1.283], [-1.626, 4.573, 3.236], [-0.0, 3.668, 3.833], [0.0, 3.636, 0.672], [-1.598, 4.591, 6.399], [-1.593, 4.596, 8.357], [-0.0, 3.674, 8.986], [0.0, 3.672, 5.783], [3.182, 1.838, 1.283], [3.182, 1.879, 3.182], [4.772, 0.925, 3.822], [4.77, 0.958, 0.695], [3.182, 1.842, 6.401], [3.182, 1.837, 8.351], [4.771, 0.921, 8.998], [4.773, 0.921, 5.773], [1.593, 4.591, 1.283], [1.626, 4.573, 3.236], [3.182, 3.668, 3.828], [3.182, 3.633, 0.667], [1.598, 4.591, 6.399], [1.593, 4.596, 8.357], [3.182, 3.672, 8.988], [3.182, 3.671, 5.726]]}}, "superlattice_before_relaxing": {"cell_A": [[6.364, 0.0, 0.0], [-3.182, 5.511, 0.0], [0.0, 0.0, 30.608]], "symbols": ["Al", "N", "Al", "N", "Ga", "N", "Ga", "N", "Al", "N", "Al", "N", "Ga", "N", "Ga", "N", "Ga", "N", "Ga", "N", "Al", "N", "Ga", "N", "Ga", "N", "Al", "N", "Ga", "N", "Al", "N", "Al", "N", "Al", "N", "Al", "N", "Al", "N", "Ga", "N", "Ga", "N", "Ga", "N", "Al", "N", "Al", "N", "Ga", "N", "Ga", "N", "Ga", "N", "Ga", "N", "Ga", "N", "Ga", "N", "Ga", "N", "Al", "N", "Ga", "N", "Ga", "N", "Ga", "N", "Ga", "N", "Al", "N", "Ga", "N", "Ga", "N", "Al", "N", "Ga", "N", "Ga", "N", "Ga", "N", "Al", "N", "Ga", "N", "Ga", "N", "Al", "N"], "positions_A": [[0.004, 1.837, 1.272], [0.036, 1.854, 3.171], [1.59, 0.916, 3.771], [1.558, 0.897, 0.693], [0.008, 1.84, 6.3], [0.004, 1.841, 8.246], [1.594, 0.918, 8.867], [1.627, 0.935, 5.672], [-1.596, 4.592, 1.271], [-1.597, 4.593, 3.182], [-0.005, 3.673, 3.758], [-0.037, 3.655, 0.704], [-1.592, 4.592, 6.301], [-1.624, 4.574, 8.258], [-0.006, 3.675, 8.879], [-0.002, 3.676, 5.651], [3.18, 1.845, 1.264], [3.147, 1.861, 3.213], [4.774, 0.922, 3.787], [4.807, 0.941, 0.676], [3.174, 1.842, 6.308], [3.175, 1.878, 8.216], [4.767, 0.924, 8.853], [4.738, 0.937, 5.739], [1.601, 4.588, 1.263], [1.597, 4.553, 3.218], [3.188, 3.675, 3.786], [3.222, 3.694, 0.616], [1.592, 4.583, 6.311], [1.621, 4.569, 8.273], [3.185, 3.67, 8.855], [3.184, 3.634, 5.678], [0.004, 1.837, 11.409], [0.036, 1.854, 13.307], [1.59, 0.916, 13.907], [1.558, 0.897, 10.829], [-1.596, 4.592, 11.408], [-1.597, 4.593, 13.318], [-0.005, 3.673, 13.894], [-0.037, 3.655, 10.84], [3.18, 1.845, 11.401], [3.147, 1.861, 13.349], [4.774, 0.922, 13.923], [4.807, 0.941, 10.812], [1.601, 4.588, 11.399], [1.597, 4.553, 13.354], [3.188, 3.675, 13.922], [3.222, 3.694, 10.752], [-0.0, 1.835, 16.476], [-0.0, 1.837, 18.366], [1.592, 0.925, 19.027], [1.594, 0.958, 15.899], [0.0, 1.835, 21.615], [-0.0, 1.834, 23.565], [1.593, 0.921, 24.203], [1.591, 0.921, 20.978], [-1.593, 4.591, 16.488], [-1.626, 4.573, 18.441], [-0.0, 3.668, 19.038], [0.0, 3.636, 15.877], [-1.598, 4.591, 21.604], [-1.593, 4.596, 23.562], [-0.0, 3.674, 24.191], [-0.0, 3.672, 20.988], [3.182, 1.838, 16.488], [3.182, 1.879, 18.386], [4.772, 0.925, 19.027], [4.77, 0.958, 15.899], [3.182, 1.842, 21.605], [3.182, 1.837, 23.556], [4.771, 0.921, 24.203], [4.773, 0.921, 20.978], [1.593, 4.591, 16.488], [1.626, 4.573, 18.441], [3.182, 3.668, 19.033], [3.182, 3.633, 15.872], [1.598, 4.591, 21.604], [1.593, 4.596, 23.562], [3.182, 3.672, 24.193], [3.182, 3.671, 20.931], [-0.0, 1.835, 26.745], [-0.0, 1.837, 28.635], [1.592, 0.925, 29.295], [1.594, 0.958, 26.168], [-1.593, 4.591, 26.757], [-1.626, 4.573, 28.71], [-0.0, 3.668, 29.306], [0.0, 3.636, 26.146], [3.182, 1.838, 26.756], [3.182, 1.879, 28.655], [4.772, 0.925, 29.295], [4.77, 0.958, 26.168], [1.593, 4.591, 26.757], [1.626, 4.573, 28.71], [3.182, 3.668, 29.301], [3.182, 3.633, 26.141]]}, "superlattice_after_relaxing": {"cell_A": [[6.364, 0.0, 0.0], [-3.182, 5.511, 0.0], [0.0, 0.0, 30.608]], "symbols": ["Al", "N", "Al", "N", "Ga", "N", "Ga", "N", "Al", "N", "Al", "N", "Ga", "N", "Ga", "N", "Ga", "N", "Ga", "N", "Al", "N", "Ga", "N", "Ga", "N", "Al", "N", "Ga", "N", "Al", "N", "Al", "N", "Al", "N", "Al", "N", "Al", "N", "Ga", "N", "Ga", "N", "Ga", "N", "Al", "N", "Al", "N", "Ga", "N", "Ga", "N", "Ga", "N", "Ga", "N", "Ga", "N", "Ga", "N", "Ga", "N", "Al", "N", "Ga", "N", "Ga", "N", "Ga", "N", "Ga", "N", "Al", "N", "Ga", "N", "Ga", "N", "Al", "N", "Ga", "N", "Ga", "N", "Ga", "N", "Al", "N", "Ga", "N", "Ga", "N", "Al", "N"], "positions_A": [[0.006, 1.838, 1.267], [0.037, 1.854, 3.166], [1.591, 0.915, 3.768], [1.555, 0.898, 0.675], [0.009, 1.841, 6.304], [0.004, 1.842, 8.252], [1.594, 0.919, 8.877], [1.628, 0.936, 5.671], [-1.596, 4.591, 1.257], [-1.595, 4.593, 3.172], [-0.005, 3.674, 3.757], [-0.037, 3.65, 0.684], [-1.592, 4.593, 6.304], [-1.625, 4.575, 8.264], [-0.006, 3.677, 8.889], [-0.002, 3.677, 5.651], [3.179, 1.844, 1.254], [3.147, 1.86, 3.205], [4.774, 0.922, 3.785], [4.81, 0.942, 0.663], [3.174, 1.844, 6.311], [3.175, 1.881, 8.222], [4.767, 0.925, 8.864], [4.738, 0.938, 5.739], [1.599, 4.587, 1.252], [1.597, 4.553, 3.21], [3.189, 3.675, 3.779], [3.222, 3.693, 0.604], [1.593, 4.583, 6.314], [1.622, 4.57, 8.28], [3.185, 3.672, 8.867], [3.185, 3.634, 5.674], [0.005, 1.84, 11.426], [0.038, 1.857, 13.324], [1.588, 0.919, 13.937], [1.558, 0.898, 10.842], [-1.595, 4.594, 11.427], [-1.594, 4.596, 13.341], [-0.005, 3.671, 13.926], [-0.037, 3.657, 10.853], [3.18, 1.845, 11.421], [3.147, 1.86, 13.373], [4.779, 0.926, 13.955], [4.807, 0.942, 10.826], [1.599, 4.59, 11.42], [1.595, 4.555, 13.378], [3.189, 3.676, 13.942], [3.222, 3.696, 10.768], [0.007, 1.84, 16.454], [0.004, 1.84, 18.348], [1.592, 0.925, 19.009], [1.591, 0.957, 15.845], [-0.001, 1.833, 21.606], [-0.001, 1.833, 23.566], [1.593, 0.921, 24.203], [1.591, 0.92, 20.969], [-1.592, 4.592, 16.459], [-1.626, 4.573, 18.42], [-0.0, 3.669, 19.02], [-0.003, 3.634, 15.824], [-1.598, 4.59, 21.596], [-1.594, 4.594, 23.563], [-0.0, 3.673, 24.191], [-0.001, 3.671, 20.979], [3.175, 1.842, 16.46], [3.178, 1.881, 18.366], [4.772, 0.926, 19.001], [4.773, 0.958, 15.909], [3.182, 1.841, 21.595], [3.182, 1.836, 23.555], [4.77, 0.92, 24.205], [4.773, 0.92, 20.964], [1.593, 4.582, 16.464], [1.625, 4.57, 18.423], [3.182, 3.668, 19.015], [3.186, 3.634, 15.828], [1.598, 4.591, 21.593], [1.593, 4.595, 23.561], [3.181, 3.67, 24.196], [3.182, 3.671, 20.92], [0.0, 1.834, 26.751], [0.001, 1.837, 28.645], [1.587, 0.921, 29.315], [1.593, 0.957, 26.176], [-1.593, 4.591, 26.763], [-1.625, 4.572, 28.719], [-0.005, 3.665, 29.326], [-0.0, 3.635, 26.153], [3.18, 1.836, 26.768], [3.179, 1.876, 28.676], [4.775, 0.925, 29.311], [4.769, 0.956, 26.18], [1.591, 4.589, 26.77], [1.623, 4.57, 28.732], [3.185, 3.668, 29.315], [3.18, 3.631, 26.153]]}, "run_times": ["r²SCAN+rVV10 relaxation of a strained layer in VASP, 2 runs (32 atoms): 1,260 to 2,095 s each on 16 vCPUs (Intel Xeon).", "r²SCAN and HSE06 levels of a strained layer in VASP, 2 runs (32 atoms): 1,889 to 2,213 s each on 16 vCPUs (AMD EPYC).", "r²SCAN levels of a strained layer, without and with spin–orbit coupling, in VASP, 2 runs (32 atoms): 656 to 968 s each on 16 vCPUs (Intel Xeon).", "r²SCAN relaxation of the superlattice in VASP, 2 runs (96 atoms): 832 to 964 s each on 60 vCPUs (Intel Xeon)."]}